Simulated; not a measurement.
{"formula": "KNbO3", "space_group": "Pm-3m", "property": "the elastic constants, and the bulk, shear and Young's moduli", "method": {"name": "small strains, starting from the crystal as relaxed in r²SCAN+D3", "program": "our DFT code", "run_in": "r²SCAN+D3", "as_run": ["Our DFT code strained the relaxed crystal, in r²SCAN+D3."], "in_general": "The cell is strained slightly along each independent direction, its atoms are relaxed, and the elastic constants are read from the stresses, in the ground state's own method and magnetic order. The moduli are Hill's means for a dense polycrystal at 0 K. They say how a perfect crystal gives at first, and nothing of when it yields or breaks. Our DFT code, VASP or ABINIT gives the forces and stresses, and our own scripts fit the constants to them. Outside our DFT code they also relax the atoms, and they correct VASP's stress for its cutoff."}, "notes": ["Our DFT code strained the relaxed crystal, in r²SCAN+D3."], "structure": {"cell": {"a": 3.986}, "sites": [["K", "1a", 0, 0, 0], ["Nb", "1b", 0.5, 0.5, 0.5], ["O", "3c", 0, 0.5, 0.5]], "relaxed_in": "r²SCAN+D3", "starting_structure": "a calculated one from the Materials Project"}, "values": {"bulk_modulus_in_GPa": 199, "shear_modulus_in_GPa": 127, "Young's_modulus_in_GPa": 315}, "notes_on_the_results": {"notes": ["Elastic constants in GPa (atoms relaxed under strains of about 1%): C₁₁ = 436, C₁₂ = 81.0, C₄₄ = 102.", "A polycrystal, by Hill's mean: bulk modulus 199 GPa, shear modulus 127 GPa, Young's modulus 315 GPa, Poisson's ratio 0.24."]}, "run_times": {"this_calculation": ["Our DFT code, r²SCAN+D3 relaxation in a fixed cell for the elastic constants, 2 runs (5 atoms, 250 k-points, 1 step): 3 s each on 4 vCPUs (AMD EPYC)."]}}